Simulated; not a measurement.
{"formula": "Ca2SiB2O7", "space_group": "P-42_1m", "property": "point defect", "of": {"defect": "O vacancy", "site": ["O", "8f", 0.0788, 0.1763, 0.813]}, "method": {"name": "HSE06 supercell at one k-point, with the atoms held where r²SCAN left them after a search in PBEsol, and corrected for its size", "program": "VASP 6.6.1, with our DFT code for the band gap and the permittivities, and pydefect 0.10.1 for the correction", "known_error": "Seven anion vacancies' levels were 0.5 eV from measured ones on average."}, "notes": ["The remaining notes are on the crystal's structure and ground state.", "The gap in r²SCAN is typically 20 to 30% too narrow, by our tests."], "caution": "Some of these results are doubtful; see the notes after them.", "structure": {"cell": {"a": 7.103, "c": 4.806}, "sites": [["Ca", "4e", 0.1604, 0.6604, 0.4895], ["Si", "2a", 0, 0, 0], ["B", "4e", 0.3671, 0.8671, 0.0381], ["O", "2c", 0, 0.5, 0.8413], ["O", "4e", 0.3559, 0.8559, 0.7513], ["O", "8f", 0.0788, 0.1763, 0.813]], "relaxed_in": "r²SCAN", "starting_structure": "a measured one from the Crystallography Open Database"}, "values": {"host_band_gap_eV": 7.72, "stable_charges": [2, 0, -1, -2], "further_charges_may_be_stable": true, "transition_levels": [{"charges": "+2/0", "above_valence_band_eV": 3.65, "below_conduction_band_eV": 4.08}, {"charges": "0/-1", "above_valence_band_eV": 6.27, "below_conduction_band_eV": 1.45}, {"charges": "-1/-2", "above_valence_band_eV": 6.49, "below_conduction_band_eV": 1.23}]}, "ground_state": {"method": "r²SCAN", "program": "our DFT code", "energy_above_hull_meV_per_atom": 0, "magnetic_order": "none"}, "notes_on_the_results": {"notes": ["Charges from +2 to −4 were calculated, in a supercell of 96 atoms whose images lie 10.0 Å apart. There, at one mean-value k-point, away from Γ, VASP relaxed 21 defect structures with PBEsol, and then, with r²SCAN, the best at each charge that the defect held. A relaxation stops, often at its first step in the second functional, once it is predicted to gain under 4 meV more in the first or 8 meV in the second, and that gain is counted. One that runs out of steps may have up to 50 meV left. The size correction (after Kumagai and Oba) uses a static permittivity of 7.6 to 9.4 by axis. Of three sites it is on the one that is lowest at a charge of +2, by 0.02 and 0.48 eV in PBEsol. Its other charges were started only there, and on another site its levels may differ.", "VASP then ran HSE06 on seven of the defect's structures and on the perfect cell, with the atoms held. Those are the states that were stable in r²SCAN or might become so, and the hybrid hasn't tested any other charge. The valence-band top is the perfect cell's highest level, moved by r²SCAN's step from its k-point to the true top, and the gap of 7.7 eV is HSE06's by our DFT code.", "The study in r²SCAN has these doubts. A charge more negative than −2 would be unusual for this defect, and isn't counted. Whether a charge more negative than −2 is stable isn't known, since that turns on an energy that this method can't give. The hybrid ran only on its structures, so a level beside a charge of −3 isn't settled here either.", "As the Fermi level rises through the gap, the defect's charge seems to go from +2 to 0, then −1, then −2, then −3. (+2/0) lies 3.65 eV above the valence-band top and 4.08 eV below the conduction-band bottom. It takes more than one electron at once (negative U), and there the charge +1 lies 0.63 eV higher. (0/−1) lies 6.27 eV above the valence-band top and 1.45 eV below the conduction-band bottom. (−1/−2) lies 6.49 eV above the valence-band top and 1.23 eV below the conduction-band bottom. (−2/−3) isn't settled, and came out 7.41 eV above the valence-band top and 0.31 eV below the conduction-band bottom.", "Counting from the valence-band top, the study from r²SCAN's energies, in the same gap, has (+2/0) at 3.58 eV; (0/−1) at 6.18 eV; (−1/−2) at 6.52 eV; (−2/−3) at 7.30 eV. Not all of that study's levels are settled.", "At a charge of +2, its nearest B (at first 1.58 Å away) moves about 0.45 Å outwards, and its nearest Si (at first 1.64 Å away) moves about 0.8 Å outwards. At a charge of 0, its nearest B (at first 1.58 Å away) moves about 0.3 Å outwards, and its nearest Si (at first 1.64 Å away) moves about 0.2 Å inwards. At a charge of −1, with one unpaired electron and 42% of the atoms' spin on one B, its nearest B (at first 1.58 Å away) moves about 0.05 Å outwards, and its nearest Si (at first 1.64 Å away) moves about 0.4 Å inwards. At a charge of −2, its nearest B (at first 1.58 Å away) moves about 0.05 Å inwards, and its nearest Si (at first 1.64 Å away) moves about 0.6 Å inwards. At a charge of −3, with one unpaired electron and 42% of the atoms' spin on one B, its nearest B (at first 1.58 Å away) moves by under 0.05 Å on average, and its nearest Si (at first 1.64 Å away) moves about 0.55 Å inwards.", "At a charge of −3 the defect has more electrons than its kind usually holds. The extra electrons may be trapped on the host's atoms beside it, and no run shows whether they would be lower if trapped far away.", "The charge −1 is stable by only 0.11 eV, which is within this method's error, so it may not be stable at all. HSE06 often makes so wide a gap too narrow, by a few tenths of an eV or, in the widest, by over 2 eV, so levels may lie further from one edge or both than is given, and one just inside the true gap may be missed."]}, "run_times": {"this_property": ["Our DFT code, r²SCAN single point (24 atoms, 48 k-points): 16 s on 4 vCPUs (Intel Xeon).", "Our DFT code, HSE06 single point with band energies (24 atoms, 36 k-points, bands at 1 k-point): 24 s on 16 vCPUs (AMD EPYC).", "Our DFT code, r²SCAN single point with band energies (24 atoms, 108 k-points, bands at 4 k-points): 21 s on 4 vCPUs (Intel Xeon).", "Our DFT code, r²SCAN DFPT Γ-point phonons, permittivity and Born charges with their ground state (24 atoms, 48 k-points, further k-points of its own for the field's response): 52 s on 16 vCPUs (AMD EPYC).", "pydefect, finite-size charge corrections, 30 runs: 1 to 3 s each on 4 vCPUs, summing to 62 s.", "Its runs, timed or not, include those on the perfect crystal, and the semilocal search for the defect's structures."]}}